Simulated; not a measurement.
{"formula": "TiPd", "space_group": "Pmma", "property": "an error bar on a formation energy", "method": {"name": "BEEF-vdW's ensemble, starting from the crystal as relaxed in r²SCAN", "program": "VASP 6.6.1", "settings": {"compare": "elements"}, "run_in": "BEEF-vdW", "as_run": ["Energies in BEEF-vdW, by VASP. Each spread is one standard deviation over its ensemble of functionals, with the structures and densities held.", "The crystal was relaxed again in BEEF-vdW, from its ground state's magnetic order, and its volume grew by 2.6% and it lost its moments."], "by_quantity": ["formation energy: BEEF-vdW, with its ensemble's spread"], "in_general": "The crystal, its elements and competing phases are relaxed in BEEF-vdW, which has an ensemble of variants (Wellendorff et al., 2012). All variants are GGAs with the same dispersion, so their spread misses shared errors. Of our 124 nonmagnetic compounds, 65% had a measured enthalpy within one spread. BEEF-vdW's formation enthalpies averaged 0.18 eV per atom too shallow for insulators, 0.12 for carbides, nitrides and borides, and about right for intermetallics. VASP gives the energies, their parts, forces and stresses, and ASE makes the ensemble's members from the parts. Our own scripts step the structures to their minima, take differences between phases, and work out the members' spread and shares."}, "notes": ["Energies in BEEF-vdW, by VASP. Each spread is one standard deviation over its ensemble of functionals, with the structures and densities held.", "It wasn't set against any competing phase.", "All the ensemble's functionals are GGAs, so its spread leaves out what a U or exact exchange would do to d or f electrons with moments. Our 124 test compounds had no moments."], "structure": {"cell": {"a": 4.504, "b": 2.84, "c": 4.856}, "sites": [["Ti", "2e", 0.25, 0, 0.1931], ["Pd", "2f", 0.25, 0.5, 0.6824]], "relaxed_in": "r²SCAN", "starting_structure": "a calculated one from the Materials Project"}, "values": {"formation_energy_in_BEEF-vdW_in_eV_per_atom": -0.487, "spread_of_the_formation_energy_over_BEEF-vdW's_ensemble_in_eV_per_atom": 0.109}, "notes_on_the_results": {"notes": ["The crystal was relaxed again in BEEF-vdW, from its ground state's magnetic order, and its volume grew by 2.6% and it lost its moments.", "Formation energy: −0.487 eV per atom, with a spread of 0.109, from hcp Ti (space group P6_3/mmc) and fcc Pd (space group Fm-3m, ferromagnetic in BEEF-vdW, unlike the real metal)."], "on_the_method": {"uncertainty_of_the_calculation": {"formation energy": "0.11 eV per atom"}}}, "run_times": {"this_calculation": ["VASP, BEEF-vdW single point, 4 runs (8 atoms): from 3.2 min (360 k-points) to 4.7 min (360 k-points, spin-polarised) on 16 vCPUs, summing to 16 min.", "The learned potential PET-OMat, finite-difference Hessian to precondition DFT's relaxation, 3 runs (8 atoms): 11 to 15 s each on 4 vCPUs (Intel Xeon), summing to 38 s.", "VASP, BEEF-vdW relaxation, 3 runs (8 atoms): from 8.1 min (360 k-points, 3 steps) to 32 min (160 k-points, spin-polarised, 10 steps) on 16 vCPUs, summing to 67 min.", "VASP, BEEF-vdW single point with its error ensemble, 3 runs: from 30 s (2 atoms, 3,888 k-points) to 2.3 min (8 atoms, 360 k-points) on 16 vCPUs, summing to 3.6 min.", "Together these used 23 vCPU-hours."]}}